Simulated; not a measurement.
{"formula": "LaMnNiP2", "space_group": "I-4m2", "property": "electric field gradients and quadrupole couplings", "method": {"name": "r²SCAN", "program": "our DFT code", "known_error": "In our tests on 74 crystals, none a known magnet or with a U, 83 quadrupole couplings lay typically 10% from the measured ones, but small ones can be far off, and in four salts with nearly degenerate d orbitals Fe's Mössbauer splittings were mostly 1.6 to 3 times too large."}, "notes": ["The gradients are for atoms at rest. Vzz is the tensor's principal value of largest size. A coupling is the size of eQVzz/h, for the isotope's tabulated quadrupole moment Q (Stone, IAEA, INDC(NDS)-0833, 2021).", "The gradient at Ni is less sure than the known error says. In our repeats of gradients over 0.3 × 10²¹ V/m² that passed our other checks, our DFT code's and VASP's sizes differed by over a quarter at 17 of 48 sites of Ni and 12 of 44 of Ir, against 4% of all others.", "The gradients are those of the magnetic state, whose order, uneven filling of the orbitals or slight distortion can give a site a gradient or an asymmetry that the structure's symmetry forbids. Where it makes a site's atoms differ, the largest is given. An NQR line leaves out the hyperfine field of that order, which would split it.", "The remaining notes are on the crystal's structure and ground state.", "r²SCAN can give a metal moments that are too large, or that the real one lacks, and can choose the wrong order."], "caution": "Some of these results are doubtful; see the notes after them.", "values": {"sites": {"La": {"Vzz_1e21_V_per_m2": -0.09, "asymmetry": 0.0, "isotope": "139La", "quadrupole_coupling_size_MHz": 0.439, "highest_NQR_line_MHz": 0.094}, "Mn": {"Vzz_1e21_V_per_m2": 2.5, "asymmetry": 0.0, "Vzz_axis": "along c", "isotope": "55Mn", "quadrupole_coupling_size_MHz": 20.0, "highest_NQR_line_MHz": 5.99}, "Ni": {"Vzz_1e21_V_per_m2": 2.45, "asymmetry": 0.0, "isotope": "61Ni", "quadrupole_coupling_size_MHz": 9.61, "highest_NQR_line_MHz": 4.81}, "P": {"Vzz_1e21_V_per_m2": -2.49, "asymmetry": 0.4}}}, "structure": {"cell": {"a": 3.882, "c": 11.417}, "sites": [["La", "2a", 0, 0, 0], ["Mn", "2c", 0, 0.5, 0.25], ["Ni", "2d", 0, 0.5, 0.75], ["P", "4e", 0, 0, 0.362]], "relaxed_in": "r²SCAN", "starting_structure": "a calculated one from the Alexandria database"}, "ground_state": {"method": "r²SCAN", "program": "our DFT code", "energy_above_hull_meV_per_atom": 72, "magnetic_order": "ferromagnetic"}, "notes_on_the_results": {"notes": ["By Löwdin's projections, Mn's d orbitals hold 5.68 electrons, and dxy + dx²−y² − (dxz + dyz)/2 − dz² is +0.06, with z along the axis of Vzz. These counts move charge from anions to cations, so they compare only between sites with like neighbours, and to about 0.03 electron. A positive imbalance makes Vzz more positive, but uneven p orbitals, which aren't counted, often outweigh it.", "At La, Ni and P, a coarser mesh of k-points may change the gradient by up to a quarter, or by 0.04 × 10²¹ V/m² where it is small."]}, "run_times": {"this_property": ["Our DFT code, r²SCAN single point with electric field gradients (5 atoms, 4,608 k-points, spin-polarised): 54 s on 16 vCPUs (AMD EPYC).", "Our DFT code, r²SCAN single point with electric field gradients (5 atoms, 2,048 k-points, spin-polarised): 94 s on 4 vCPUs (AMD EPYC).", "Our DFT code, r²SCAN single point (5 atoms, 1,200 k-points, spin-polarised): 66 s on 4 vCPUs (AMD EPYC).", "Together these used 25 vCPU-minutes."]}}